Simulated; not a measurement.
{"material": "amorphous SiO₂/largely crystalline HfO₂ with an oxide layer of 75% Zr and 25% Ge", "family": "dipole layers between amorphous silica and largely crystalline hafnia", "design": {"dopant": "Zr", "codopant": "Ge", "share": 25}, "added_cations_1e14_per_cm2": {"Ge": 1.81, "Zr": 5.44}, "method": "Learned potentials made this structure. NEP89 quenched the two films, and PET-MAD relaxed them, and then, with every mass set to 25 u, melted the middle of the stack at 5000 K, held it at 3200 K for 4.5 ps, cooled it to 1400 K in 9 ps and then to 100 K, and relaxed it. r²SCAN at 500 eV (PAW, Γ point, dipole correction) then relaxed it for up to 12 steps, towards 0.12 eV/Å. Atoms tagged 0 stayed where the potentials put them, and those tagged 2 moved as one body. The undoped stacks' and crystalline oxides' values were calculated beforehand in the DFT code, with the same PAW files. A threshold shift is the vacuum step of a blank, which is the same stack with a layer of HfO₂, less this stack's.", "check_against_measurements": "This method missed its check: for six elements, differences between mean shifts were 0.32 V off, where 0.25 was allowed and predicting no change gives 0.44. That supports a large change's direction, and not its size. The other quantities are unchecked. No measured shift was compared for Ge. No measured shift was compared for Zr.", "limits": "There is no silicon channel, gate metal or fixed charge, and the layer was put at the interface by hand. The potentials have no explicit long-range electrostatics. PET-MAD's energies favour large dipoles more than r²SCAN's do, so it probably exaggerates differences between layers. The slab's free faces can set its gap. The melt's height is fixed by an assumed volume for each oxide, which the added thickness mostly repeats.", "note": "This is one small glass. Its step scatters from glass to glass by 0.6 to 1.2 V, depending on the layer, so only the mean of many is a prediction. A state's shares are as the DFT code divides it among the atoms, and another division would give other shares.", "zero_of_the_shifts": "The blank only adds HfO₂ to HfO₂, which should shift nothing, yet its vacuum step lies 0.26 ± 0.05 V from that of the stack with no layer, for an unknown cause. So the zero of these shifts is unsure by about that much, and those from the blank were mostly more negative than the measured ones. This layer's mean shift is negative from the blank and positive from the stack with no layer, so the calculation doesn't show which way it moves a threshold.", "threshold_shift_of_all_cells_V": {"mean": -0.097, "standard_error": 0.07, "cells": 127, "mean_from_the_stack_with_no_layer": 0.168}, "r2SCAN": {"vacuum_step_hafnia_less_silica_eV": -1.603, "slab_gap_eV": 4.066, "highest_filled_state_shares": {"O": 0.94, "Si": 0.0, "Hf": 0.06, "Ge": 0.0, "Zr": 0.0}, "lowest_empty_state_shares": {"O": 0.39, "Si": 0.0, "Hf": 0.61, "Ge": 0.0, "Zr": 0.0}, "threshold_shift_V": 0.185, "largest_force_left_eV_per_angstrom": 0.104, "dopants": {"Ge": {"effective_coordination_number": 3.95, "oxygen_bond_angstrom": 1.755, "share_of_its_oxygens_on_Si": 0.62, "share_of_its_oxygens_on_Hf": 0.38}, "Zr": {"effective_coordination_number": 5.24, "oxygen_bond_angstrom": 2.076, "share_of_its_oxygens_on_Si": 0.36, "share_of_its_oxygens_on_Hf": 0.73}}, "Si_O_Si_bridges": 40, "oxygens_on_one_Si": 16, "O_O_bonds": 0}, "structure_from_the_learned_potentials": {"cell_angstrom": [10.5, 10.5, 29.0], "elements": "O O O O O O Si O O O O O Si Si O O Si O O Si O O Si Si O O O Si O Si Si O O O O O Si O O O Si O O Si Si Si O Si Si Si Si Si O O Si Si O O O O O Si O O Si O O O O O O O Hf O Hf Hf O Hf Hf Hf O Hf O O O O O O O Hf Hf O Hf Hf O O O O Hf O O O Hf O O O O Hf O O O O O Hf O O O Hf Hf Hf O Hf O O O Hf Hf O O O O O O O O O O Hf Hf O O O Hf O Ge O Zr O O Ge O O O Zr O O O O Zr O O Zr Zr O O Zr O O", "tags": "110111010000111101000011111101010110011010100010111110011111100110000001211121212222122121212111212211212112111221112111122221221122122221211122111111111111111111111111", "positions_angstrom": [[7.935, 1.802, 11.626], [4.023, 0.508, 10.695], [5.738, 10.232, 6.154], [1.732, 4.831, 10.956], [0.426, 2.903, 12.113], [5.673, 2.51, 10.665], [6.43, 6.566, 7.382], [9.864, 5.251, 11.602], [1.25, 0.537, 7.267], [0.655, 1.933, 5.147], [3.642, 8.702, 6.592], [6.142, 5.999, 8.904], [8.293, 5.488, 11.771], [4.89, 6.397, 9.785], [10.05, 1.333, 8.95], [2.002, 1.921, 16.106], [0.728, 7.141, 7.783], [2.239, 1.797, 9.302], [9.621, 7.134, 5.236], [8.644, 1.46, 8.121], [10.139, 5.967, 7.541], [3.02, 0.403, 5.474], [3.271, 4.495, 11.228], [8.207, 0.539, 12.602], [6.761, 7.07, 15.12], [7.289, 0.589, 13.931], [8.154, 7.043, 11.298], [0.655, 4.496, 12.103], [0.461, 9.756, 5.041], [1.876, 0.575, 15.168], [0.999, 1.764, 8.304], [4.142, 4.978, 9.996], [2.16, 6.698, 7.131], [0.995, 7.348, 9.357], [7.496, 4.357, 10.949], [4.944, 6.432, 6.668], [1.363, 0.512, 5.651], [7.748, 2.473, 9.046], [8.208, 8.982, 16.228], [7.773, 0.113, 7.895], [3.103, 0.398, 9.379], [8.379, 9.39, 5.725], [7.948, 5.345, 13.376], [7.14, 9.61, 6.782], [4.124, 10.233, 6.532], [3.674, 7.267, 7.303], [1.71, 1.138, 13.642], [10.28, 2.947, 6.132], [8.978, 8.306, 11.944], [6.844, 8.162, 16.355], [1.316, 8.475, 10.47], [7.249, 2.788, 10.552], [0.551, 10.239, 15.537], [0.056, 8.493, 7.188], [9.87, 8.713, 5.735], [4.502, 1.816, 11.532], [8.01, 9.603, 11.859], [10.382, 8.69, 11.222], [3.708, 5.432, 12.537], [7.217, 4.816, 18.992], [9.787, 0.612, 12.914], [9.252, 5.818, 6.184], [8.962, 2.128, 6.67], [5.284, 7.114, 11.144], [0.273, 1.816, 13.298], [9.746, 4.379, 5.54], [3.961, 7.389, 8.898], [6.796, 8.162, 7.445], [7.65, 5.815, 6.59], [4.055, 0.388, 8.025], [0.745, 3.134, 7.447], [2.009, 9.719, 9.647], [5.188, 6.666, 22.428], [3.444, 7.012, 14.536], [5.114, 0.307, 18.703], [8.756, 5.799, 18.005], [5.187, 2.782, 23.902], [6.995, 8.365, 19.836], [3.437, 4.078, 23.532], [3.418, 8.372, 16.377], [1.688, 2.782, 23.904], [6.939, 9.329, 23.529], [10.438, 0.299, 22.143], [6.938, 2.828, 21.947], [10.419, 1.898, 18.243], [5.19, 8.034, 23.9], [5.187, 10.474, 23.954], [8.565, 4.116, 16.706], [3.436, 2.827, 21.947], [7.042, 2.749, 16.496], [3.438, 9.328, 23.529], [1.723, 6.847, 20.208], [6.935, 4.078, 23.532], [0.128, 2.938, 19.909], [6.907, 9.907, 18.398], [3.502, 6.93, 18.066], [3.438, 0.3, 22.14], [9.289, 6.569, 15.967], [8.686, 6.664, 22.43], [10.441, 8.079, 21.943], [5.496, 9.041, 16.106], [8.648, 1.979, 20.186], [10.438, 9.326, 23.531], [1.669, 9.358, 19.967], [3.439, 5.551, 22.142], [8.574, 6.989, 20.063], [5.31, 6.889, 20.163], [1.687, 6.664, 22.427], [1.731, 1.732, 20.36], [10.035, 4.674, 19.024], [3.444, 4.169, 15.01], [8.688, 8.033, 23.9], [8.687, 10.475, 23.959], [6.777, 3.117, 19.944], [6.716, 1.952, 18.304], [10.444, 7.093, 18.176], [10.439, 2.826, 21.95], [3.312, 8.318, 19.789], [10.428, 8.43, 19.809], [3.348, 2.945, 19.841], [5.093, 9.43, 20.149], [5.189, 1.415, 22.429], [3.439, 8.077, 21.945], [1.687, 5.224, 23.955], [5.187, 5.224, 23.956], [3.765, 3.035, 16.56], [1.688, 1.414, 22.431], [8.689, 2.784, 23.904], [5.202, 1.642, 20.335], [8.553, 1.449, 16.589], [8.684, 5.224, 23.958], [6.936, 5.55, 22.142], [3.644, 9.517, 18.046], [6.941, 8.079, 21.944], [1.687, 8.033, 23.898], [6.94, 0.302, 22.141], [1.689, 10.474, 23.957], [1.562, 5.591, 18.468], [10.437, 4.078, 23.533], [1.592, 7.815, 16.278], [5.023, 4.178, 20.043], [6.828, 7.232, 17.795], [8.69, 1.416, 22.432], [10.435, 5.55, 22.144], [2.794, 5.419, 14.096], [3.227, 10.146, 15.259], [5.178, 5.545, 18.535], [10.175, 2.642, 14.544], [4.821, 1.418, 13.034], [8.343, 6.647, 14.484], [10.129, 9.639, 18.088], [5.606, 4.183, 16.943], [1.022, 4.518, 16.849], [4.058, 7.69, 12.559], [3.77, 1.81, 18.233], [5.068, 9.127, 13.272], [5.307, 1.771, 15.88], [9.225, 7.876, 13.538], [10.376, 2.942, 16.464], [2.384, 8.056, 11.61], [8.7, 9.58, 20.138], [8.715, 0.544, 18.46], [5.403, 0.173, 14.424], [1.152, 5.128, 13.552], [3.371, 4.387, 18.126], [10.251, 8.596, 16.366], [3.364, 2.958, 11.618], [1.754, 4.21, 19.954]]}, "structure_after_r2SCAN": {"cell_angstrom": [10.5, 10.5, 29.0], "elements": "O O O O O O Si O O O O O Si Si O O Si O O Si O O Si Si O O O Si O Si Si O O O O O Si O O O Si O O Si Si Si O Si Si Si Si Si O O Si Si O O O O O Si O O Si O O O O O O O Hf O Hf Hf O Hf Hf Hf O Hf O O O O O O O Hf Hf O Hf Hf O O O O Hf O O O Hf O O O O Hf O O O O O Hf O O O Hf Hf Hf O Hf O O O Hf Hf O O O O O O O O O O Hf Hf O O O Hf O Ge O Zr O O Ge O O O Zr O O O O Zr O O Zr Zr O O Zr O O", "tags": "110111010000111101000011111101010110011010100010111110011111100110000001211121212222122121212111212211212112111221112111122221221122122221211122111111111111111111111111", "positions_angstrom": [[8.004, 1.737, 11.655], [4.025, 0.507, 10.709], [5.738, 10.232, 6.154], [1.814, 4.82, 11.036], [0.579, 2.855, 12.219], [5.732, 2.447, 10.703], [6.43, 6.566, 7.382], [9.917, 5.13, 11.636], [1.25, 0.537, 7.267], [0.655, 1.933, 5.147], [3.642, 8.702, 6.592], [6.142, 5.999, 8.904], [8.364, 5.411, 11.863], [4.903, 6.417, 9.8], [10.054, 1.322, 8.94], [2.097, 1.873, 16.221], [0.728, 7.141, 7.783], [2.235, 1.788, 9.309], [9.621, 7.134, 5.236], [8.644, 1.46, 8.121], [10.139, 5.967, 7.541], [3.02, 0.403, 5.474], [3.353, 4.49, 11.31], [8.296, 0.501, 12.66], [6.905, 6.985, 15.24], [7.381, 0.56, 13.998], [8.221, 6.971, 11.409], [0.738, 4.455, 12.172], [0.461, 9.756, 5.041], [1.97, 0.522, 15.294], [0.999, 1.764, 8.304], [4.199, 4.986, 10.069], [2.16, 6.698, 7.131], [0.999, 7.344, 9.358], [7.523, 4.301, 11.055], [4.944, 6.432, 6.668], [1.363, 0.512, 5.651], [7.78, 2.469, 9.08], [8.325, 8.889, 16.397], [7.773, 0.113, 7.895], [3.107, 0.394, 9.388], [8.379, 9.39, 5.725], [8.08, 5.274, 13.481], [7.14, 9.61, 6.782], [4.124, 10.233, 6.532], [3.674, 7.267, 7.303], [1.801, 1.057, 13.758], [10.28, 2.947, 6.132], [9.049, 8.246, 12.03], [6.95, 8.078, 16.474], [1.349, 8.447, 10.486], [7.302, 2.742, 10.603], [0.666, 10.165, 15.68], [0.056, 8.493, 7.188], [9.87, 8.713, 5.735], [4.554, 1.777, 11.572], [8.089, 9.548, 11.954], [10.433, 8.636, 11.28], [3.793, 5.412, 12.632], [7.302, 4.746, 19.117], [9.874, 0.592, 12.978], [9.252, 5.818, 6.184], [8.962, 2.128, 6.67], [5.293, 7.156, 11.153], [0.383, 1.768, 13.393], [9.746, 4.379, 5.54], [3.961, 7.389, 8.898], [6.796, 8.162, 7.445], [7.65, 5.815, 6.59], [4.055, 0.388, 8.025], [0.745, 3.134, 7.447], [2.024, 9.707, 9.67], [5.268, 6.597, 22.556], [3.48, 7.02, 14.598], [5.205, 0.248, 18.834], [8.856, 5.704, 18.134], [5.268, 2.713, 24.03], [7.08, 8.308, 19.972], [3.518, 4.009, 23.66], [3.516, 8.34, 16.491], [1.768, 2.714, 24.032], [7.019, 9.26, 23.657], [10.518, 0.23, 22.271], [7.018, 2.759, 22.075], [10.493, 1.838, 18.375], [5.27, 7.965, 24.028], [5.268, 10.405, 24.082], [8.652, 4.044, 16.833], [3.516, 2.758, 22.075], [7.128, 2.683, 16.601], [3.518, 9.259, 23.657], [1.8, 6.782, 20.334], [7.016, 4.009, 23.66], [0.211, 2.879, 20.039], [6.985, 9.842, 18.531], [3.606, 6.877, 18.202], [3.518, 0.231, 22.268], [9.443, 6.49, 16.054], [8.766, 6.595, 22.558], [10.522, 8.01, 22.071], [5.604, 8.952, 16.201], [8.727, 1.904, 20.313], [10.518, 9.257, 23.659], [1.764, 9.289, 20.113], [3.519, 5.482, 22.27], [8.653, 6.934, 20.204], [5.388, 6.826, 20.301], [1.768, 6.595, 22.555], [1.82, 1.679, 20.482], [10.09, 4.624, 19.214], [3.452, 4.197, 15.168], [8.768, 7.964, 24.028], [8.768, 10.406, 24.087], [6.861, 3.042, 20.065], [6.8, 1.894, 18.412], [10.518, 7.037, 18.306], [10.519, 2.757, 22.078], [3.408, 8.258, 19.917], [10.519, 8.364, 19.942], [3.432, 2.887, 19.958], [5.177, 9.377, 20.289], [5.269, 1.346, 22.557], [3.519, 8.008, 22.073], [1.768, 5.155, 24.083], [5.268, 5.155, 24.084], [3.863, 3.006, 16.666], [1.768, 1.345, 22.559], [8.769, 2.714, 24.032], [5.292, 1.578, 20.46], [8.637, 1.388, 16.705], [8.764, 5.155, 24.086], [7.017, 5.481, 22.27], [3.744, 9.461, 18.172], [7.022, 8.01, 22.072], [1.768, 7.964, 24.026], [7.02, 0.233, 22.269], [1.769, 10.405, 24.085], [1.669, 5.548, 18.593], [10.517, 4.009, 23.661], [1.708, 7.715, 16.445], [5.11, 4.109, 20.162], [6.901, 7.159, 17.914], [8.77, 1.347, 22.56], [10.516, 5.482, 22.272], [2.847, 5.418, 14.181], [3.33, 10.108, 15.392], [5.268, 5.482, 18.664], [10.297, 2.587, 14.65], [4.9, 1.338, 13.063], [8.483, 6.58, 14.587], [10.243, 9.586, 18.231], [5.691, 4.123, 17.062], [1.039, 4.454, 17.025], [4.09, 7.681, 12.605], [3.893, 1.777, 18.335], [5.123, 9.086, 13.36], [5.39, 1.75, 15.931], [9.319, 7.823, 13.619], [10.456, 2.856, 16.581], [2.433, 8.015, 11.612], [8.783, 9.525, 20.264], [8.807, 0.471, 18.584], [5.494, 0.136, 14.487], [1.214, 5.132, 13.607], [3.454, 4.339, 18.239], [10.371, 8.517, 16.521], [3.454, 2.953, 11.701], [1.84, 4.146, 20.058]]}, "run_times": ["melt and quench of 2 cells with the learned potential PET-MAD, 64 runs (168 atoms): 2,061 to 4,903 s each on 4 vCPUs (AMD EPYC, Intel Xeon).", "r²SCAN relaxation, 128 runs (168 atoms): 101 to 600 s each on 16 vCPUs (AMD EPYC, Intel Xeon).", "HSE06 single point, 4 runs (168 atoms): 434 to 776 s each on 16 vCPUs (AMD EPYC, Intel Xeon)."]}